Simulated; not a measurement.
{"formula": "BaSrMo2O6", "space_group": "I4/mmm", "property": "magnetic ground state among collinear orders", "method": {"name": "r²SCAN+U (U = 2.7 eV on Mo)", "program": "dft", "known_error": "On oxides and halides with a U in our tests, it told rightly whether a magnet has a net moment or is an antiferromagnet in 158 of 184, missed measured ordered moments by 0.3 μB on average, and gave an order to 10 of 11 that really have none. Its competing phases and elements may have used any of our builds. Put on one zero, their energies agreed within 0.13 meV per atom in nine of ten, but about one magnetic run in fifty ended in another state."}, "notes": ["The moments are spins alone, and a site's is that within a sphere whose radius is about 0.4 of its atom's shortest bond. That holds only a third to three quarters of a 4d or 5d ion's spin.", "A label such as O1 counts that element's sites, in the structure's order.", "With a U, an order of the d orbitals can distort a crystal far more than it really does."], "caution": "Some of these results are doubtful; see the notes after them.", "structure": {"cell": {"a": 5.798, "c": 7.875}, "sites": [["Ba", "2a", 0, 0, 0], ["Sr", "2b", 0, 0, 0.5], ["Mo", "4d", 0, 0.5, 0.25], ["O", "4c", 0, 0.5, 0], ["O", "8f", 0.25, 0.25, 0.25]], "relaxed_in": "r²SCAN+U (U = 2.7 eV on Mo)", "starting_structure": "a calculated one from the Materials Project"}, "values": {"magnetic_order": "antiferromagnetic", "kind_of_order_is_decided_in_this_method": false, "net_moment_μB_per_formula_unit": 0.0, "site_moments_μB": {"Mo": [1.03, -1.03], "O1": [0.1, -0.1]}, "list_of_orders": [{"order": "spins opposed in 1/3 of the Mo–Mo pairs at 4.05 Å", "energy_meV_per_magnetic_atom": -66}, {"order": "the ground state's order (spins opposed in 2/3 of the Mo–Mo pairs at 4.05 Å)", "energy_meV_per_magnetic_atom": -63}, {"order": "parallel spins", "energy_meV_per_magnetic_atom": 0}, {"order": "spins opposed in half of the Mo–Mo pairs at 4.05 Å", "energy_meV_per_magnetic_atom": 61}, {"order": "spins opposed in all of the Mo–Mo pairs at 4.05 Å", "energy_meV_per_magnetic_atom": 88}]}, "ground_state": {"method": "r²SCAN+U", "program": "dft", "energy_above_hull_meV_per_atom": 31}, "notes_on_the_results": {"notes": ["By their coarse meshes of k-points, the list's energies can be several meV off.", "The crystal's relaxation began in space group Fm-3m with 10 atoms in the primitive cell, and didn't keep that symmetry.", "The magnetic order is undecided, since a last start reached a state below the one that is given, and no other orders were tried there. Spins are parallel out to 3.94 Å, and opposed in all of the Mo–Mo pairs at 4.10 Å and in all at 5.68 Å. The spins form alternating (100) layers, 2.9 Å apart. In the usual cubic axes of the undistorted crystal, they are (110) layers. The pairs that O bridges at over 140° are Mo–O–Mo at 3.94 Å (180°), all parallel; and Mo–O–Mo at 4.10 Å (180°), all opposed.", "This is the lowest state, but for one that is told of below, found from 17 collinear starts. The list's distances and energies, per Mo, are from rougher runs with fewer k-points, on the structure to which parallel spins first relaxed. With the two compared states relaxed and with the full k-points, this state lies 115 meV per Mo below parallel spins. The order that is lowest in the list has no final run to set against this one, so the pattern of the opposed spins is in doubt. The list leaves out the state without moments, which lies at +586.", "Parallel spins gain 8.3 meV per Mo on leaving the crystal's symmetry, under which the electrons share a degenerate level's orbitals equally. That comes from filling some of those orbitals rather than others, together with the distortion, and mostly from the filling if the atoms hardly move. The comparison of the orders allows for it.", "Relaxed from bonds that are long and short in turn from ion to ion, which the starting structure's symmetry forbids, the crystal reaches a state with opposed spins that lies 99 meV per Mo below the state that is given, with a gap of about 0.9 eV. That shifts atoms by up to 0.04 Å, and the gain includes any tilts or other moves that come with it. So it would distort, and the values are the undistorted crystal's.", "The electrons with a U may settle in several states, and this is the lowest that a search found in this cell. The orbitals with a U have less symmetry than the starting structure, and the atoms were free to follow.", "The crystal comes out as a metal with its U, which suits insulators: a U favours moments, and an order of charges or orbitals that would open a gap can be missed."]}}